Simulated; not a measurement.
{"series": "dissociative adsorption, as the face changes (reaction: BH₃(g) → BH₂* + H*; crystal: diamond; cover of the other sites: H)", "what_changes": "the face", "about": "These values are gathered from the members' own records, and the series may have further members that aren't given here. A pair of members is compared in the methods that have both. The methods disagree on it if two put it in opposite orders, each by more than any stated margin, and it's otherwise too close to tell if one is within that margin. Signs are counted likewise. A percentage is null where the mean size is within the margin. Agreement between methods doesn't show that they're right.", "quantities": [{"quantity": "the largest rise on the whole way from the reactants to the products, any desorption included, in eV", "methods_and_checks": [{"for": ["(001)-2×1, at the two atoms of one dimer (bare C and bare C)"], "about": "Plane-wave PAW DFT on slabs in the DFT code, with no zero-point terms. A learned potential proposed the structures, r²SCAN+rVV10 converged them, and any other method is a single point on those. This sort of step missed our check against measurements. Against 3 measured activation energies of hydrides' and HCl's sticking on Si(001) and Ge(001), with zero-point terms added and the lowest of our mechanisms for each, r²SCAN+rVV10 was off by 0.33 eV on average (98% of their mean size), and too low in each. On the same structures the error was 0.26 eV (77%) in HSE06-D3(BJ), 0.21 eV (62%) in rev-vdW-DF2, 0.19 eV (57%) in RPBE. An apparent activation energy of sticking is only a rough measure of the saddle's energy from the gas. RPBE has no dispersion term, so can put a state that dispersion binds, as it does a large adsorbed molecule, far too high. The methods' agreement is therefore also counted without it. A value “on a cluster” is a hybrid's on the slab, corrected to the named method on a cluster that is cut from it, and so isn't independent of that hybrid's."}, {"for": ["(110), at two bonded surface atoms (bare C and bare C)", "(111), at two neighbouring top atoms (bare C and bare C)"], "about": "Plane-wave PAW DFT on slabs in the DFT code, with no zero-point terms. A learned potential proposed the structures, r²SCAN+rVV10 converged them, and any other method is a single point on those. This sort of step missed our check against measurements. Against 3 measured activation energies of hydrides' and HCl's sticking on Si(001) and Ge(001), with zero-point terms added and the lowest of our mechanisms for each, r²SCAN+rVV10 was off by 0.33 eV on average (98% of their mean size), and too low in each. On the same structures the error was 0.26 eV (77%) in HSE06-D3(BJ), 0.21 eV (62%) in rev-vdW-DF2, 0.19 eV (57%) in RPBE. An apparent activation energy of sticking is only a rough measure of the saddle's energy from the gas. RPBE has no dispersion term, so can put a state that dispersion binds, as it does a large adsorbed molecule, far too high. The methods' agreement is therefore also counted without it."}], "members": [{"member": "(001)-2×1, at the two atoms of one dimer (bare C and bare C)", "note": "No saddle was found.", "r²SCAN+rVV10": 0.0}, {"member": "(110), at two bonded surface atoms (bare C and bare C)", "r²SCAN+rVV10": 0.09, "HSE06-D3(BJ)": 0.03, "rev-vdW-DF2": 0.09, "RPBE": 0.15, "ωB97M-V": 0.04}, {"member": "(111), at two neighbouring top atoms (bare C and bare C)", "note": "No saddle was found. Its own record lists a doubt.", "r²SCAN+rVV10": 0.0}]}, {"quantity": "the adsorption energy, in eV", "methods_and_checks": [{"for": ["(001)-2×1, at the two atoms of one dimer (bare C and bare C)"], "about": "Plane-wave PAW DFT on slabs in the DFT code, with no zero-point terms. A learned potential proposed the structures, r²SCAN+rVV10 converged them, and any other method is a single point on those. This sort of step missed our check against measurements. Against 3 measured activation energies of hydrides' and HCl's sticking on Si(001) and Ge(001), with zero-point terms added and the lowest of our mechanisms for each, r²SCAN+rVV10 was off by 0.33 eV on average (98% of their mean size), and too low in each. On the same structures the error was 0.26 eV (77%) in HSE06-D3(BJ), 0.21 eV (62%) in rev-vdW-DF2, 0.19 eV (57%) in RPBE. An apparent activation energy of sticking is only a rough measure of the saddle's energy from the gas. RPBE has no dispersion term, so can put a state that dispersion binds, as it does a large adsorbed molecule, far too high. The methods' agreement is therefore also counted without it. A value “on a cluster” is a hybrid's on the slab, corrected to the named method on a cluster that is cut from it, and so isn't independent of that hybrid's."}, {"for": ["(110), at two bonded surface atoms (bare C and bare C)"], "about": "Plane-wave PAW DFT on slabs in the DFT code, with no zero-point terms. A learned potential proposed the structures, r²SCAN+rVV10 converged them, and any other method is a single point on those. This sort of step missed our check against measurements. Against 3 measured activation energies of hydrides' and HCl's sticking on Si(001) and Ge(001), with zero-point terms added and the lowest of our mechanisms for each, r²SCAN+rVV10 was off by 0.33 eV on average (98% of their mean size), and too low in each. On the same structures the error was 0.26 eV (77%) in HSE06-D3(BJ), 0.21 eV (62%) in rev-vdW-DF2, 0.19 eV (57%) in RPBE. An apparent activation energy of sticking is only a rough measure of the saddle's energy from the gas. RPBE has no dispersion term, so can put a state that dispersion binds, as it does a large adsorbed molecule, far too high. The methods' agreement is therefore also counted without it."}], "members": [{"member": "(001)-2×1, at the two atoms of one dimer (bare C and bare C)", "r²SCAN+rVV10": -0.09, "CCSD(T) on a cluster": -0.11, "HSE06-D3(BJ)": -0.11, "rev-vdW-DF2": -0.09, "RPBE": 0.03, "ωB97M-V": -0.11}, {"member": "(110), at two bonded surface atoms (bare C and bare C)", "r²SCAN+rVV10": -1.5, "HSE06-D3(BJ)": -1.51, "rev-vdW-DF2": -1.48, "RPBE": -0.99, "ωB97M-V": -1.48}], "agreement": {"margin": 0.03, "all methods but CCSD(T) on a cluster and RPBE": {"on_each_member's_sign": {"agree": 2, "disagree": 0}, "on_each_pair's_order": {"agree": 1, "disagree": 0}}, "all methods": {"on_each_member's_sign": {"agree": 1, "disagree": 0, "too_close_to_tell": 1}, "on_each_pair's_order": {"agree": 1, "disagree": 0}}, "HSE06-D3(BJ) against r²SCAN+rVV10": {"on_each_member's_sign": {"agree": 2, "disagree": 0}, "on_each_pair's_order": {"agree": 1, "disagree": 0}, "mean_difference": -0.015, "mean_absolute_difference_as_percent_of_the_mean_size": 1.9, "mean_absolute_difference_in_changes_between_members_as_percent_of_their_mean_size": 0.7}, "rev-vdW-DF2 against r²SCAN+rVV10": {"on_each_member's_sign": {"agree": 2, "disagree": 0}, "on_each_pair's_order": {"agree": 1, "disagree": 0}, "mean_difference": 0.01, "mean_absolute_difference_as_percent_of_the_mean_size": 1.3, "mean_absolute_difference_in_changes_between_members_as_percent_of_their_mean_size": 1.4}, "ωB97M-V against r²SCAN+rVV10": {"on_each_member's_sign": {"agree": 2, "disagree": 0}, "on_each_pair's_order": {"agree": 1, "disagree": 0}, "mean_difference": 0.0, "mean_absolute_difference_as_percent_of_the_mean_size": 2.5, "mean_absolute_difference_in_changes_between_members_as_percent_of_their_mean_size": 2.8}, "RPBE against r²SCAN+rVV10": {"on_each_member's_sign": {"agree": 1, "disagree": 0, "too_close_to_tell": 1}, "on_each_pair's_order": {"agree": 1, "disagree": 0}, "mean_difference": 0.315, "mean_absolute_difference_as_percent_of_the_mean_size": 39.6, "mean_absolute_difference_in_changes_between_members_as_percent_of_their_mean_size": 27.7}}}, {"quantity": "the reaction energy, in eV", "methods_and_checks": [{"for": ["(001)-2×1, at the two atoms of one dimer (bare C and bare C)"], "about": "Plane-wave PAW DFT on slabs in the DFT code, with no zero-point terms. A learned potential proposed the structures, r²SCAN+rVV10 converged them, and any other method is a single point on those. This sort of step missed our check against measurements. Against 3 measured activation energies of hydrides' and HCl's sticking on Si(001) and Ge(001), with zero-point terms added and the lowest of our mechanisms for each, r²SCAN+rVV10 was off by 0.33 eV on average (98% of their mean size), and too low in each. On the same structures the error was 0.26 eV (77%) in HSE06-D3(BJ), 0.21 eV (62%) in rev-vdW-DF2, 0.19 eV (57%) in RPBE. An apparent activation energy of sticking is only a rough measure of the saddle's energy from the gas. RPBE has no dispersion term, so can put a state that dispersion binds, as it does a large adsorbed molecule, far too high. The methods' agreement is therefore also counted without it. A value “on a cluster” is a hybrid's on the slab, corrected to the named method on a cluster that is cut from it, and so isn't independent of that hybrid's."}, {"for": ["(110), at two bonded surface atoms (bare C and bare C)", "(111), at two neighbouring top atoms (bare C and bare C)"], "about": "Plane-wave PAW DFT on slabs in the DFT code, with no zero-point terms. A learned potential proposed the structures, r²SCAN+rVV10 converged them, and any other method is a single point on those. This sort of step missed our check against measurements. Against 3 measured activation energies of hydrides' and HCl's sticking on Si(001) and Ge(001), with zero-point terms added and the lowest of our mechanisms for each, r²SCAN+rVV10 was off by 0.33 eV on average (98% of their mean size), and too low in each. On the same structures the error was 0.26 eV (77%) in HSE06-D3(BJ), 0.21 eV (62%) in rev-vdW-DF2, 0.19 eV (57%) in RPBE. An apparent activation energy of sticking is only a rough measure of the saddle's energy from the gas. RPBE has no dispersion term, so can put a state that dispersion binds, as it does a large adsorbed molecule, far too high. The methods' agreement is therefore also counted without it."}], "members": [{"member": "(001)-2×1, at the two atoms of one dimer (bare C and bare C)", "r²SCAN+rVV10": -3.8, "CCSD(T) on a cluster": -3.65, "HSE06-D3(BJ)": -3.89, "rev-vdW-DF2": -3.58, "RPBE": -2.99, "ωB97M-V": -3.85}, {"member": "(110), at two bonded surface atoms (bare C and bare C)", "r²SCAN+rVV10": -3.1, "HSE06-D3(BJ)": -3.31, "rev-vdW-DF2": -3.0, "RPBE": -2.36, "ωB97M-V": -3.37}, {"member": "(111), at two neighbouring top atoms (bare C and bare C)", "note": "Its own record lists a doubt.", "r²SCAN+rVV10": -3.77, "HSE06-D3(BJ)": -4.01, "rev-vdW-DF2": -3.95, "RPBE": -3.17, "ωB97M-V": -4.29}], "agreement": {"margin": 0.03, "all methods but CCSD(T) on a cluster and RPBE": {"on_each_member's_sign": {"agree": 3, "disagree": 0}, "on_each_pair's_order": {"agree": 2, "disagree": 0, "too_close_to_tell": 1}}, "all methods": {"on_each_member's_sign": {"agree": 3, "disagree": 0}, "on_each_pair's_order": {"agree": 2, "disagree": 0, "too_close_to_tell": 1}}, "HSE06-D3(BJ) against r²SCAN+rVV10": {"on_each_member's_sign": {"agree": 3, "disagree": 0}, "on_each_pair's_order": {"agree": 2, "disagree": 0, "too_close_to_tell": 1}, "mean_difference": -0.18, "mean_absolute_difference_as_percent_of_the_mean_size": 5.1, "mean_absolute_difference_in_changes_between_members_as_percent_of_their_mean_size": 21.4}, "rev-vdW-DF2 against r²SCAN+rVV10": {"on_each_member's_sign": {"agree": 3, "disagree": 0}, "on_each_pair's_order": {"agree": 2, "disagree": 0, "too_close_to_tell": 1}, "mean_difference": 0.0467, "mean_absolute_difference_as_percent_of_the_mean_size": 4.7, "mean_absolute_difference_in_changes_between_members_as_percent_of_their_mean_size": 57.1}, "ωB97M-V against r²SCAN+rVV10": {"on_each_member's_sign": {"agree": 3, "disagree": 0}, "on_each_pair's_order": {"agree": 2, "disagree": 0, "too_close_to_tell": 1}, "mean_difference": -0.28, "mean_absolute_difference_as_percent_of_the_mean_size": 7.9, "mean_absolute_difference_in_changes_between_members_as_percent_of_their_mean_size": 67.1}, "RPBE against r²SCAN+rVV10": {"on_each_member's_sign": {"agree": 3, "disagree": 0}, "on_each_pair's_order": {"agree": 2, "disagree": 0, "too_close_to_tell": 1}, "mean_difference": 0.717, "mean_absolute_difference_as_percent_of_the_mean_size": 20.1, "mean_absolute_difference_in_changes_between_members_as_percent_of_their_mean_size": 30.0}}}]}